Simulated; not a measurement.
{"series": "N in place of C at the dislocations of diamond", "what_changes": "the dislocation", "about": "These values are gathered from the members' own records, and the series may have further members that aren't given here. A pair of members is compared in the methods that have both. The methods disagree on it if two put it in opposite orders, each by more than any stated margin, and it's otherwise too close to tell if one is within that margin. Signs are counted likewise. A percentage is null where the mean size is within the margin. Agreement between methods doesn't show that they're right.", "quantities": [{"quantity": "the binding energy at the best place found, with the Fermi level at mid-gap unless a note says otherwise, in eV (positive for attraction)", "methods_and_checks": ["Plane-wave PAW DFT, on periodic arrays of dislocations 1 to 4 nm apart. r²SCAN relaxed the structures, and the other methods are single points. This kind of calculation missed its small check against measurements. In Si, r²SCAN binds neutral O 44% and neutral B 90% more strongly than measured, and neutral Au 53% more weakly, though measurements average over sites. A weaker check of sites, mostly against images of nitride alloys, passed with 9 of 10: in eight cases in GaN, AlN and diamond (four from one experiment) r²SCAN puts the solute on the observed side of the core, as its size alone would, and in GaN it picks the dislocation that gathers more Al, but not the one that gathers more Mg. Binding energies in other hosts, and the charge levels, are unchecked."], "members": [{"member": "30° Shockley partial", "note": "Its charge is 0 at the core and +1 in the perfect crystal.", "r²SCAN": 2.33, "HSE06": 2.11, "dielectric-dependent r²SCAN hybrid": 2.38}, {"member": "90° Shockley partial (double period)", "note": "Its charge is 0 at the core and +1 in the perfect crystal.", "r²SCAN": 1.62, "HSE06": 1.44, "dielectric-dependent r²SCAN hybrid": 1.67}, {"member": "Frank partial of interstitial type", "note": "Its charge is 0 at the core and +1 in the perfect crystal.", "HSE06": 1.94, "dielectric-dependent r²SCAN hybrid": 2.15}, {"member": "perfect 60° dislocation (glide set)", "note": "Its charge is 0 at the core and +1 in the perfect crystal.", "r²SCAN": 2.9, "HSE06": 2.69, "dielectric-dependent r²SCAN hybrid": 2.97}, {"member": "Lomer edge dislocation", "note": "Its charge is 0 at the core and +1 in the perfect crystal. Its record lists other doubts."}]}]}